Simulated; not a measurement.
{"fragment": "Si(CH3)(N(C(CH3)(NCH3))(CH3))", "formula": "SiC5H12N2", "face": "Ni(111)", "about": "Part of a network of reactions for the thermal atomic layer deposition of Ni on itself. The slab was cut from the crystal at rev-vdW-DF2's lattice (a = 3.497 Å), and is 6.1 Å thick, with its lowest 50% of atoms held. It's a magnet in rev-vdW-DF2, with up to 0.7 μB on an atom, and the learned potentials that proposed its structures take no spin. In rev-vdW-DF2's tests of this slab with Cl, CO and an adatom, a finer k-mesh than the energies' moved an energy of adsorption by up to 0.01 eV (0.8%), a wider cell (where the site was the same) by 0.007 eV (0.4%), and more held layers by 0.01 eV (0.6%), where the percentages are of those energies' mean size. r²SCAN+rVV10 makes the clean slab a stronger magnet than rev-vdW-DF2 does (0.81 μB an atom against 0.65), and can stand apart on it: counted from CH₄ and H₂, it puts a C atom 0.48 eV higher, against at most 0.13 on the pure metals without spin.", "method": "Plane-wave PAW DFT. rev-vdW-DF2 made the structures and vibrations, from starts that learned potentials proposed, and r²SCAN+rVV10, optB88-vdW and RPBE are single points on those structures. optB88-vdW is close kin to rev-vdW-DF2, so their agreement shows little, and RPBE has no dispersion, so it binds large fragments too weakly. A star marks what is adsorbed. Each fragment is alone in its cell on a clean face, where a film that grows is crowded and rough. Energies are electronic, with no zero-point energy unless they say so. The slab is Ni64, with its lowest 32 atoms held, in a cell of 0.85 nm² by 25 Å, with a dipole correction. Its k-mesh is 2×2 shifted for structures and 3×3 shifted for energies, which are extrapolated from a Gaussian smearing of 0.2 eV. Each energy had a search for lower electronic states. rev-vdW-DF2's also tested for a magnet, and the other methods have spin only where it found one. Free molecules and solids were relaxed in rev-vdW-DF2 too, in cells and meshes of their own, and each method has one cutoff for them and the slab. Atoms count as bonded within 1.22 times the sum of their covalent radii plus 0.1 Å, and hollows of different stacking aren't told apart. Wavenumbers are with the slab held still, so by the reduced mass the stretch of a bond to one of its atoms is too low, by up to about half where that atom is much the lighter.", "search": "The learned potential PET-MAD relaxed 112 starts, which were made by docking it at random sites. It then tried 96 changes to the lowest. Another learned potential relaxed 144 more starts. DFT relaxed 5 of the proposed structures.", "known_errors": ["Against 9 binding energies of H, O and small molecules on Ru, Rh and Ir, derived from measurements, the mean absolute error was 0.33 eV (29% of the mean size) in rev-vdW-DF2, 0.49 (43%) in r²SCAN+rVV10, 0.33 (29%) in optB88-vdW and 0.29 (25%) in RPBE. In rev-vdW-DF2, all of them were too strong. RPBE's error is mostly that of NH₃ and two alkanes, which it binds too weakly or not at all. In rev-vdW-DF2, 7 differences between them of over 0.2 eV (0.61 on average) were 25% off, and 100% had the right sign. So rev-vdW-DF2 missed our pass mark (0.2 eV and 25%, with differences under 50% off and 85% right in sign). Trends between faces are barely tested. No measured case had a halogen, a precursor or a large ligand, or was on Mo or a compound.", "A random 75 early fragments were searched again, about three times as hard and from another seed. In rev-vdW-DF2 that found a state over 0.1 eV lower (3% of a mean formation energy) in 6 of them, by at most 0.8 eV. The larger ones among them had had about 50 to 65 starts on PET-MAD, where later ones have 112."], "first_starts_that_became_something_else_on_PET-MAD": {"[CH3][N]1[C]2([CH3])[N]([CH3])[Si]12[CH3]*": 3}, "formation_energy_eV": {"reaction": "5 CH4(g) + 2 NH3(g) + SiH4(g) → Si(CH3)(N(C(CH3)(NCH3))(CH3))* + 9 H2(g)", "rev-vdW-DF2": 2.11, "r²SCAN+rVV10": 2.51, "optB88-vdW": 2.03, "RPBE": 5.05, "range": "3.02 eV, 103% of their mean size (0.48 eV without RPBE)", "signs": "agree"}, "in_rev-vdW-DF2": {"bonded": "N to 1 Ni (×2); Si to 3 Ni", "bonds_to_the_slab_Å": {"N5–Ni(s)": [1.95], "N11–Ni(s)": [2.13], "Si16–Ni(s)": [2.16, 2.18, 2.51]}, "own_bonds_Å": {"C1–N5": 1.47, "N5–C6": 1.31, "C6–C7": 1.5, "C6–N11": 1.4, "N11–C12": 1.48, "N11–Si16": 1.92, "Si16–C17": 1.89}, "bader_charge_e": 0.4, "bader_charges_e": {"C1": 0.31, "N5": -1.1, "C6": 0.97, "C7": 0.02, "N11": -1.3, "C12": 0.29, "Si16": 1.69, "C17": -0.7}, "work_function_eV": {"clean": 5.33, "with_it": 3.34}, "d_band_centre_of_the_bonded_atoms_when_clean_eV": -1.46, "moment_of_the_cell_μB": {"clean": 41.45, "with_it": 40.01}, "largest_move_of_a_slab_atom_Å": 0.21, "wavenumbers_cm-1": "53 73 89 98 103 137 143 155 180 194 216 228 259 278 291 350 356 413 426 510 537 616 681 705 759 793 936 997 1013 1073 1091 1100 1108 1134 1202 1271 1350 1370 1386 1395 1400 1402 1415 1423 1432 1441 1455 1544 2888 2901 2924 2944 2948 2967 2970 2978 3000 3003 3023 3077", "poses_and_their_eV_above_it_on_the_structures_mesh": [["N to 1 Ni (×2); Si to 3 Ni", 0.0], ["N to 2 Ni; C to 1 Ni; N to 1 Ni; Si to 3 Ni", 0.0], ["N to 2 Ni; C to 1 Ni; Si to 3 Ni", 0.12], ["N to 2 Ni; C to 1 Ni; N to 1 Ni; Si to 4 Ni", 0.12]], "structure_Å": "C1 0.00 0.00 2.84; H2 -0.89 -0.38 2.31; H3 0.77 -0.79 2.81; H4 -0.29 0.21 3.88; N5 0.46 1.21 2.15; C6 1.17 2.08 2.81; C7 1.79 1.78 4.15; H8 1.35 2.41 4.95; H9 1.68 0.73 4.42; H10 2.86 2.01 4.11; N11 1.38 3.35 2.26; C12 2.37 4.21 2.94; H13 2.12 4.37 4.00; H14 3.38 3.80 2.84; H15 2.36 5.19 2.43; Si16 -0.20 4.29 1.72; C17 -0.97 4.68 3.40; H18 -1.20 3.75 3.94; H19 -1.91 5.23 3.23; H20 -0.30 5.30 4.02; Ni(s) 0.23 1.23 0.21; Ni(s) 1.51 3.38 0.13; Ni(s) 0.25 5.58 0.02; Ni(s) -1.06 3.34 -0.01"}, "run_times": ["a search for a fragment's poses with the learned potential PET-MAD (84 atoms): 909 s on 16 vCPUs (Intel Xeon).", "relaxations with a learned potential, and not DFT (84 atoms): 25 s on one shared H100.", "rev-vdW-DF2 relaxation of a slab, 6 runs (64 to 84 atoms): 78 to 443 s each on 16 vCPUs (AMD EPYC).", "rev-vdW-DF2 single point on a slab, with a search for lower electronic states, 4 runs (64 to 84 atoms): 123 to 577 s each on 16 vCPUs (AMD EPYC, Intel Xeon).", "r²SCAN+rVV10 single point on a slab, with a search for lower electronic states, 2 runs (64 to 84 atoms): 572 to 859 s each on 16 vCPUs (AMD EPYC).", "optB88-vdW single point on a slab, with a search for lower electronic states, 2 runs (64 to 84 atoms): 463 to 552 s each on 16 vCPUs (Intel Xeon).", "RPBE single point on a slab, with a search for lower electronic states, 2 runs (64 to 84 atoms): 180 to 187 s each on 16 vCPUs (Intel Xeon).", "rev-vdW-DF2 force constants of an adsorbate by finite differences in the DFT code, 4 runs (84 atoms): 652 to 1,630 s each on 16 vCPUs (AMD EPYC, Intel Xeon)."]}